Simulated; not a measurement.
{"film": "amorphous ZnSnO₃", "guest": "Mo", "method": "Plane-wave PAW DFT in our DFT code, at Γ, in fixed periodic cells with one added atom of the guest. Many starts were proposed by a learned potential, and r²SCAN found every structure here, with a cutoff of 330 eV, coarse grids and a held total spin. Energies are single points at those structures, with a free spin and the program's search for lower electronic states, in r²SCAN, r²SCAN+rVV10 and PBEsol at 570 eV, and in HSE06 and DD-PBE0 at 510 eV. (The cutoffs are smooth, and the program's warnings quote their upper ends, 10% higher.) Another method may prefer another site, spin or path than r²SCAN's. DD-PBE0 is PBE0 with 1/ε∞ of exact exchange, here 0.24. A full shell with a wide gap was tested for a magnetic state only in r²SCAN. There is no spin–orbit coupling, and no thermal or zero-point term. A cell's highest filled and lowest empty Kohn–Sham levels are given where they lie at the guest, shifted for its images, which can put them outside the gap.", "cells": "The film is modelled by 6 periodic cells, with no surface, which were chosen from 8 for a low energy and a wide gap. First the learned potential PET-MAD-S 1.6 quenched them from the melt at a median rate of about 60 K/ps, with springs to keep hot anions from pairing. r²SCAN, in an earlier build of our DFT code, then aged each by keeping whichever of over 100 local disturbances lowered it, and r²SCAN+rVV10 relaxed it to zero stress. This record uses 2 of them.", "check_against_measurements": "We found no measured energy of solution or charge level to check these against. Ten ions' bonds in silica, two silicate glasses and As₂Se₃ were a mean of 3.7% from those in X-ray absorption, and mostly too long, which missed our mark of 3%. The measured ions have compensating charges nearby, which these lack, and six are in a glass of another composition.", "known_errors": "Cells scatter by a median 0.14 eV, and in 10 trials another seed's first search moved the stablest energy by a mean of 0.15 eV (each about 6% of a typical one), and at worst by 0.65 eV. In cells four times as large, 9 energies at charge +1 moved by a mean of 0.02 eV (about 1%), 16 at +2 by 0.10 eV (2%), and 10 at higher charges by 0.25 eV (5%), and at worst by 0.53 eV. About a tenth of charged sites have a potential that is centred away from the guest, and can be further off. VASP's r²SCAN, at the same structures, differed from 21 energies of solution by a mean of 0.04 eV (1.5%). A search twice as hard found a site over 0.1 eV lower for 16 of 81 charges, and ended that much higher for 3. Real films have rarer and deeper sites, and other defects, than a few small cells do, and their density may differ.", "film_alone": {"atoms_in_a_cell": {"O": 63, "Sn": 21, "Zn": 21}, "density_g_per_cm3": 6.42, "r²SCAN_permittivity_at_Γ_as_a_median_of_three_cells": {"static": 15.03, "optical": 4.12}, "gap_at_Γ_eV": {"r²SCAN": 1.27, "r²SCAN+rVV10": 1.23, "PBEsol": 0.72, "HSE06": 2.41, "DD-PBE0": 3.04}}, "definitions": "An energy of solution is that of moving one atom from its own crystal (bcc Mo, relaxed in each semilocal method on a dense mesh), or from the vacuum, to the lowest site found in a cell. Any electrons go to or from the middle of that method's gap. A real contact sets another Fermi level, and each eV higher adds the charge × 1 eV, so a negative energy needn't mean that the metal dissolves. A charge is the whole cell's, and needn't be the guest's oxidation state. Its images are corrected by Kumagai and Oba's scheme. Charges from 0 to +5 were tried. A learned potential relaxed over 100 starts in a cell, in its voids and its bonds, and at each charge r²SCAN relaxed the lowest few and some others. The guest replaces no atom, so a slow reaction with the film could end lower. A charge has values only if r²SCAN leaves no loose electron, hole or spin in the film in at least half of the cells, though the film's own bonds may take up or give a pair of electrons. A level under 0 or over the gap lies in a band. Two of the film's atoms count as bonded up to 0.33 Å over their covalent radii's sum, unless both are Si, Ge, B or P and they share two or more N, O or C neighbours. A bond is listed as broken or made only if their distance also changes by over 0.5 Å, and a metal's contacts with metals, Si or Ge aren't listed.", "references'_moments_μB": {"the_free_atom": 6.0}, "charges_with_no_value": {"0": "In r²SCAN an electron lies in the film, away from the guest, in most or all of the cells.", "+1": "In r²SCAN an electron lies in the film, away from the guest, in most or all of the cells.", "+2": "In r²SCAN an electron lies in the film, away from the guest, in most or all of the cells.", "+3": "In r²SCAN an electron lies in the film, away from the guest, in most or all of the cells.", "+4": "In r²SCAN an electron lies in the film, away from the guest, in most or all of the cells.", "+5": "In r²SCAN an electron lies in the film, away from the guest, in most or all of the cells."}, "run_times": ["the guest's starting places, by geometry alone, 2 runs: 8 s each on 4 vCPUs (Intel Xeon).", "relaxations with a learned potential, and not DFT, 24 runs (106 atoms): 6 to 37 s each on one shared H100.", "relaxations at each charge, in r²SCAN at the searches' cutoff, in our DFT code, 2 runs (106 atoms): 111 to 141 s each on one H100.", "single points in r²SCAN, then r²SCAN+rVV10, then PBEsol, with the search for lower states, in our DFT code, 4 runs (105 to 106 atoms): 123 to 215 s each on 8 vCPUs (AMD EPYC, AMD EPYC 9755, Intel Xeon 6975P-C).", "single points in HSE06, then DD-PBE0, with the search for lower states, in our DFT code, 2 runs (105 atoms): 32 to 37 s each on one H200.", "relaxations at each charge, in r²SCAN at the searches' cutoff, in our DFT code, 2 runs: 1 s each on 4 vCPUs (AMD EPYC 9755).", "single points in HSE06, then DD-PBE0, with the search for lower states, in our DFT code, 2 runs (106 atoms): 25 to 37 s each on one H100.", "relaxations of the film with the guest taken out, in r²SCAN at the searches' cutoff, in our DFT code, 2 runs (105 atoms): 161 to 204 s each on 4 vCPUs (AMD EPYC 9755).", "single points in r²SCAN, with the search for lower states, in our DFT code, 2 runs (105 atoms): 53 to 61 s each on 8 vCPUs (AMD EPYC 9755, Intel Xeon 6975P-C).", "the free atom in r²SCAN, in our DFT code (1 atoms): 24 s on 8 vCPUs (AMD EPYC).", "the free atom in r²SCAN+rVV10, in our DFT code (1 atoms): 32 s on 8 vCPUs (AMD EPYC).", "the free atom in PBEsol, in our DFT code (1 atoms): 15 s on 8 vCPUs (AMD EPYC).", "the free atom in HSE06, in our DFT code (1 atoms): 23 s on 8 vCPUs (AMD EPYC).", "the free atom in DD-PBE0, in our DFT code (1 atoms): 22 s on 8 vCPUs (AMD EPYC).", "the guest's own crystal, relaxed in r²SCAN, in our DFT code (1 atoms): 11 s on 8 vCPUs (AMD EPYC).", "the guest's own crystal, relaxed in r²SCAN+rVV10, in our DFT code (1 atoms): 14 s on 8 vCPUs (AMD EPYC).", "the guest's own crystal, relaxed in PBEsol, in our DFT code (1 atoms): 8 s on 8 vCPUs (AMD EPYC)."]}